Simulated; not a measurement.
{"step": "HCHO* → CH2* + O*", "face": "RuAl(100)", "about": "Part of a network of reactions for the thermal atomic layer deposition of RuAl on itself. The slab was cut from the crystal at rev-vdW-DF2's lattice (a = 2.993 Å), and is 8.8 Å thick, with its lowest 57% of atoms held and Al outermost. In rev-vdW-DF2 it had the lowest surface energy of 8 endings of 5 low-index faces that aren't polar, each in its smallest cell, at chemical potentials midway between those of the film's equilibria with its two neighbouring solids. In rev-vdW-DF2's tests of this slab with Cl, CO and an adatom, a finer k-mesh than the energies' moved an energy of adsorption by up to 0.02 eV (0.9%), a wider cell (where the site was the same) by 0.02 eV (0.9%), and more held layers by 0.02 eV (1.2%), where the percentages are of those energies' mean size.", "method": "Plane-wave PAW DFT in our DFT code. rev-vdW-DF2 made the structures and vibrations, from starts that learned potentials proposed, and r²SCAN+rVV10, optB88-vdW and RPBE are single points on those structures. optB88-vdW is close kin to rev-vdW-DF2, so their agreement shows little, and RPBE has no dispersion, so it binds large fragments too weakly. A star marks what is adsorbed. Each fragment is alone in its cell on a clean face, where a film that grows is crowded and rough. Energies are electronic, with no zero-point energy unless they say so. The slab is Al48Ru36, with its lowest 48 atoms held, in a cell of 1.07 nm² by 25 Å, with a dipole correction. Its k-mesh is 2×2 shifted for structures and 3×3 for energies, which are extrapolated from a Gaussian smearing of 0.2 eV. Each energy had a search for lower electronic states. rev-vdW-DF2's also tested for a magnet, and the other methods have spin only where it found one. Wavenumbers are with the slab held still, so by the reduced mass the stretch of a bond to one of its atoms is too low, by up to about half where that atom is much the lighter. Reactants and products are each at their lowest found, and apart, from runs that aren't among those timed here. Free molecules and solids were relaxed in rev-vdW-DF2 too, in cells and meshes of their own, and each method has one cutoff for them and the slab. Atoms count as bonded within 1.22 times the sum of their covalent radii plus 0.1 Å, and hollows of different stacking aren't told apart.", "search": "The learned potential PET-MAD began 18 scans and 40 guesses with the bonds half made, and refined the lowest, which it also tried at 24 other places. Another learned potential climbed from 32 copies of the lowest tops. DFT tried 1 of the lowest paths, and a lower one may exist. Moves between sites and conformers are taken to be faster than the step. One calculator jumped between all these structures, which is the likely cause of any warning on its trajectory's energy.", "known_errors": ["Against 15 barriers of small molecules on Ru, Rh, Ir and NiAl, derived from measurements (three are those of functionals that match molecular beams, one of them RPBE), the mean absolute error was 0.41 eV (46% of the mean size) in rev-vdW-DF2, 0.50 (55%) in r²SCAN+rVV10, 0.35 (39%) in optB88-vdW and 0.16 (18%) in RPBE. On average rev-vdW-DF2 put the 7 from the gas 0.56 eV (77%) too low, the 5 splittings on the surface 0.29 eV (31%) too low and the 3 recombinations 0.28 eV (22%) too high. In rev-vdW-DF2, 29 differences between them of over 0.2 eV (0.87 on average) were 58% off, and 86% had the right sign. So rev-vdW-DF2 missed our pass mark (0.2 eV and 25%, with differences under 50% off and 85% right in sign). RPBE met it. Trends between faces are barely tested. No measured case had a halogen, a precursor or a large ligand, or was on Mo or a silicide.", "A random 162 steps were searched again on PET-MAD alone, about three times as hard and from another seed. In rev-vdW-DF2 its top was over 0.1 eV lower (about 14% of a typical barrier) in 24, and that much higher in 11. Only 10 of the lower ones were converged saddles that lead to the products, and those were at most 0.5 eV lower.", "As a test of the program alone, VASP made r²SCAN+rVV10 single points on the same structures for 1099 steps of smaller fragments without spin. Its barriers differed from our DFT code's by a mean 0.004 eV (0.6% of their mean size), and by at most 0.03."], "outcome": "The top is a saddle that was converged on DFT's forces, with a negative curvature along its mode. DFT relaxations from its two sides gave the structures before and after it. Those could stop at 0.05 eV/Å, so either may be a shelf and no true minimum.", "top_above_the_reactants_eV": {"rev-vdW-DF2": 0.86, "r²SCAN+rVV10": 0.93, "optB88-vdW": 0.79, "RPBE": 0.97, "range": "0.18 eV, 20% of their mean size (0.14 eV without RPBE)"}, "top_above_the_free_molecule_eV": {"rev-vdW-DF2": -1.04, "r²SCAN+rVV10": -0.91, "optB88-vdW": -1.21, "RPBE": -0.45, "range": "0.76 eV, 84% of their mean size (0.30 eV without RPBE)", "signs": "agree"}, "reaction_energy_eV": {"rev-vdW-DF2": -0.47, "r²SCAN+rVV10": -0.38, "optB88-vdW": -0.58, "RPBE": -0.44, "range": "0.20 eV, 43% of their mean size (0.20 eV without RPBE)", "signs": "agree"}, "rates": {"about": "By transition-state theory, at kT/h over the highest in free energy of the top and the two sides, with no tunnelling, diffusion or count of equivalent paths. Where two fragments meet, a constant is per site, and is to be multiplied by both coverages. The adsorbate's atoms vibrate harmonically on a rigid slab, with imaginary modes and those under 50 cm⁻¹ raised to that, which understates the entropy of what is loosely bound.", "°C": [200, 300, 400], "forward": {"rev-vdW-DF2_zero_point_change_to_the_top_eV": -0.09, "rev-vdW-DF2_prefactor_over_the_top_at_300_°C_per_s": "7.1e+12", "log10_rate_constant_per_s": {"rev-vdW-DF2": [4.6, 6.1, 7.2], "r²SCAN+rVV10": [3.8, 5.5, 6.6], "optB88-vdW": [5.3, 6.7, 7.7], "RPBE": [3.4, 5.1, 6.3], "range": [1.9, 1.6, 1.4], "range_without_RPBE": [1.5, 1.2, 1.1]}}, "backward": {"rev-vdW-DF2_zero_point_change_to_the_top_eV": -0.03, "rev-vdW-DF2_prefactor_over_the_top_at_300_°C_per_s": "8.1e+12", "log10_rate_constant_per_s": {"rev-vdW-DF2": [-1.0, 1.4, 3.2], "r²SCAN+rVV10": [-0.9, 1.6, 3.3], "optB88-vdW": [-1.5, 1.1, 2.9], "RPBE": [-1.8, 0.8, 2.6], "range": [0.9, 0.8, 0.7], "range_without_RPBE": [0.6, 0.5, 0.4]}}, "from_the_gas": {"about": "Of an ideal gas that is trapped at every collision, and then either leaves or takes this step, on 15 sites a nm².", "collisions_per_site_and_s_at_10_Pa": [15000.0, 13000.0, 12000.0], "log10_chance_per_collision": {"rev-vdW-DF2": [0.0, 0.0, 0.0], "r²SCAN+rVV10": [0.0, 0.0, 0.0], "optB88-vdW": [0.0, 0.0, 0.0], "RPBE": [0.0, -0.2, -0.4], "range": [0.0, 0.2, 0.4], "range_without_RPBE": [0.0, 0.0, 0.0]}}}, "in_rev-vdW-DF2": {"apart": {"HCHO*": "C to 1 Al; O to 1 Al", "CH2*": "C to 2 Al", "O*": "O to 2 Al"}, "along_the_path": {"before": {"eV_against_the_top_on_the_structures_mesh": -0.77, "parting_C1–O4_Å": 1.5, "bonded": "C to 1 Al; O to 2 Al"}, "top": {"eV_against_the_top_on_the_structures_mesh": 0.0, "parting_C1–O4_Å": 2.31, "bonded": "C to 1 Al; O to 2 Al"}, "after": {"eV_against_the_top_on_the_structures_mesh": -1.31, "parting_C1–O4_Å": 3.16, "bonded": "C to 2 Al; O to 2 Al"}}, "at_the_top": {"bonds_to_the_slab_Å": {"C1–Al(s)": [1.97], "O4–Al(s)": [1.8, 1.83]}, "own_bonds_Å": {"C1–H2": 1.1, "C1–H3": 1.1}, "bader_charge_e": -2.14, "bader_charges_e": {"C1": -0.68, "H2": 0.02, "H3": 0.0, "O4": -1.48}, "work_function_eV": {"clean": 3.36, "with_it": 3.8}, "largest_move_of_a_slab_atom_Å": 0.23, "wavenumbers_cm-1": "233i 128 138 393 453 487 512 553 787 1342 2962 3035", "structure_Å": "C1 0.00 0.00 1.97; H2 0.21 -0.83 2.66; H3 -0.65 0.73 2.48; O4 -1.84 -1.24 1.31; Al(s) 0.84 0.28 0.21; Al(s) -3.13 -0.62 0.17; Al(s) -0.85 -2.16 0.12"}}, "notes": ["No barrier was sought between the gas and its adsorbed state."], "run_times": ["a search for a fragment's poses with the learned potential PET-MAD (88 atoms): 162 s on 16 vCPUs (AMD EPYC).", "a search for a step's saddles with the learned potential PET-MAD (88 atoms): 1,058 s on 16 vCPUs (AMD EPYC).", "rev-vdW-DF2 search for a saddle and its ends in our DFT code, with the learned potential PET-MAD choosing the steps (88 atoms): 404 s on 16 vCPUs (AMD EPYC).", "rev-vdW-DF2 relaxation of a slab in our DFT code (84 atoms): 28 s on 16 vCPUs (AMD EPYC).", "rev-vdW-DF2 single point on a slab in our DFT code, with a search for lower electronic states, 3 runs (84 to 88 atoms): 19 to 355 s each on 16 vCPUs (AMD EPYC).", "r²SCAN+rVV10 single point on a slab in our DFT code, with a search for lower electronic states, 2 runs (84 to 88 atoms): 89 to 154 s each on 16 vCPUs (AMD EPYC).", "optB88-vdW single point on a slab in our DFT code, with a search for lower electronic states, 2 runs (84 to 88 atoms): 42 to 51 s each on 16 vCPUs (AMD EPYC).", "RPBE single point on a slab in our DFT code, with a search for lower electronic states, 2 runs (84 to 88 atoms): 21 to 36 s each on 16 vCPUs (AMD EPYC).", "searches for saddles and their ends with a learned potential, and not DFT (88 atoms): 5 s on one shared H100.", "rev-vdW-DF2 force constants of an adsorbate by finite differences in our DFT code (88 atoms): 582 s on 16 vCPUs (AMD EPYC)."]}